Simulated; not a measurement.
{"series": "Selective deposition: a molecule's loss from a layer of BuPO₃H₂ [butylphosphonic acid] on bare W(110), by each co-reactant", "what_changes": "the co-reactant", "about": "These values are gathered from the members' own records, and the series may have further members that aren't given here. A pair of members is compared in the methods that have both. The methods disagree on it if two put it in opposite orders, each by more than any stated margin, and it's otherwise too close to tell if one is within that margin. Signs are counted likewise. A percentage is null where the mean size is within the margin. Agreement between methods doesn't show that they're right.", "quantities": [{"quantity": "the energy of the fastest reaction's top, from the reactants, in eV", "methods_and_checks": ["Each member is the first loss from one small, full layer, of a molecule from its better-held half (or of the nearest pairs, for a disulfide). A molecule's going back as it came is left out of the losses by heat. Which sorts were searched depends on what lies near those molecules, such as a proton of the face's, so a difference between members may be their packings' doing. A lower path, or another reaction altogether, may exist. Plane-wave PAW DFT on slabs in the DFT code. Learned potentials proposed the structures, r²SCAN+rVV10 converged them, and any other method is a single point on those. Energies have no zero-point terms. The fastest of the searched reactions is taken for each member, by transition-state theory at 250 °C and 10 Pa, so its sort can change along the series. No rate can exceed the gas's collisions with a site. A star marks what is bound to the surface, and an amorphous face is one small patch, whose sites may not be typical. A product can fall back until its by-product leaves, or until a further step uses it up, which is assumed to take a second. An H atom that splits off an arriving molecule on a metal is assumed not to return. This method's transition states missed our check against measurements: r²SCAN+rVV10 put 18 of 19, mostly of small molecules on silicon and metals, lower against the gas than experiments do, and was off by 0.38 eV on average (76% of their mean size, or 3.7 decades in a rate at 250 °C), and rev-vdW-DF2 by 0.30 eV (59%). A second check judged r²SCAN+rVV10's mean errors by pass marks that we fixed beforehand. Its measurements are mostly of small molecules, and its desorptions mostly of weakly bound ones, near 200 K. The 55 free-energy barriers to desorption from metals were 22% off, mostly too high, which passes, but is no better than guessing one value for all (rev-vdW-DF2 was 30% off, mostly too low, and misses). Without Au and Ag r²SCAN+rVV10's error is 32%, which would miss. The 31 on bare oxides and graphite were 18% off, which passes (rev-vdW-DF2 was 29% off, and misses). The 20 prefactors of desorption were 1.5 decades off, mostly too high, which only just passes, but is no better than guessing one value for all. The 16 free-energy barriers to a first reaction on metals were 26% off, mostly too low, which misses (rev-vdW-DF2 was 26% off, mostly too low, and misses). The 14 free-energy barriers to a layer's decomposition on metals were 51% off, mostly too high, which misses, and is no better than guessing one value for all (rev-vdW-DF2 was 50% off, and misses). The worst was four times too high, in a perfect layer that left its fragments no free site, and 3 more layers gave no value. The 10 chances that a precursor reacts at a collision were 4.2 decades off, too high in 8, which misses, and is no better than guessing one value for all (rev-vdW-DF2 was 4.0 decades off, too high in 8, and misses). About half of those references are our estimates from the dose that saturates a face, whereas the calculation is for its best site. The 12 chances that H₂ or CH₄ reacts at a collision with a metal were 1.6 decades off, too high in 12, which passes (rev-vdW-DF2 was 1.0 decades off, too high in 10, and passes). The 43 full layers' densities were 27% off, which misses. On metals the outcome was right for 42 of 43 molecules that react on heating, and 18 of 27 that leave whole, which misses. Another 5 of its slowest cases hadn't ended. No rate was checked for a precursor of Mo, Ru or Hf, on a native oxide, or for any precursor on a layer. These are calculated steps on ideal slabs, and no forecast of whether or where a film grows, even where the methods agree. A rule that we built on such steps called 22 of 50 published cases of selective deposition rightly (44%), where always saying “no selectivity” gets 25."], "members": [{"member": "H₂O [water]", "note": "C₄H₁₀O₃P* + H₂O → BuPO₃H₂ + OH*. Bonds other than its own changed too, and the energies include that. In r²SCAN+rVV10 its products lie 1.38 eV above that top, which can matter more to its rate. Its cell is the wider one. The layer is crowded, in that its weakest molecule gains 0.5 eV less than a lone one in r²SCAN+rVV10. Any one molecule's loss can relieve that, so a fast loss may only thin the layer. At the end of the path of C₄H₁₀O₃P* + H₂O → BuPO₃H₂ + OH*, what should leave has given a proton back to the co-reactant. So that state isn't the equation's products, and no energy is given for those on the surface. ", "r²SCAN+rVV10": 0.64, "rev-vdW-DF2": 0.75, "optB88-vdW": 0.73}]}, {"quantity": "the fastest reaction's barrier from the bound molecule, in eV", "methods_and_checks": ["Each member is the first loss from one small, full layer, of a molecule from its better-held half (or of the nearest pairs, for a disulfide). A molecule's going back as it came is left out of the losses by heat. Which sorts were searched depends on what lies near those molecules, such as a proton of the face's, so a difference between members may be their packings' doing. A lower path, or another reaction altogether, may exist. Plane-wave PAW DFT on slabs in the DFT code. Learned potentials proposed the structures, r²SCAN+rVV10 converged them, and any other method is a single point on those. Energies have no zero-point terms. The fastest of the searched reactions is taken for each member, by transition-state theory at 250 °C and 10 Pa, so its sort can change along the series. No rate can exceed the gas's collisions with a site. A star marks what is bound to the surface, and an amorphous face is one small patch, whose sites may not be typical. A product can fall back until its by-product leaves, or until a further step uses it up, which is assumed to take a second. An H atom that splits off an arriving molecule on a metal is assumed not to return. This method's transition states missed our check against measurements: r²SCAN+rVV10 put 18 of 19, mostly of small molecules on silicon and metals, lower against the gas than experiments do, and was off by 0.38 eV on average (76% of their mean size, or 3.7 decades in a rate at 250 °C), and rev-vdW-DF2 by 0.30 eV (59%). A second check judged r²SCAN+rVV10's mean errors by pass marks that we fixed beforehand. Its measurements are mostly of small molecules, and its desorptions mostly of weakly bound ones, near 200 K. The 55 free-energy barriers to desorption from metals were 22% off, mostly too high, which passes, but is no better than guessing one value for all (rev-vdW-DF2 was 30% off, mostly too low, and misses). Without Au and Ag r²SCAN+rVV10's error is 32%, which would miss. The 31 on bare oxides and graphite were 18% off, which passes (rev-vdW-DF2 was 29% off, and misses). The 20 prefactors of desorption were 1.5 decades off, mostly too high, which only just passes, but is no better than guessing one value for all. The 16 free-energy barriers to a first reaction on metals were 26% off, mostly too low, which misses (rev-vdW-DF2 was 26% off, mostly too low, and misses). The 14 free-energy barriers to a layer's decomposition on metals were 51% off, mostly too high, which misses, and is no better than guessing one value for all (rev-vdW-DF2 was 50% off, and misses). The worst was four times too high, in a perfect layer that left its fragments no free site, and 3 more layers gave no value. The 10 chances that a precursor reacts at a collision were 4.2 decades off, too high in 8, which misses, and is no better than guessing one value for all (rev-vdW-DF2 was 4.0 decades off, too high in 8, and misses). About half of those references are our estimates from the dose that saturates a face, whereas the calculation is for its best site. The 12 chances that H₂ or CH₄ reacts at a collision with a metal were 1.6 decades off, too high in 12, which passes (rev-vdW-DF2 was 1.0 decades off, too high in 10, and passes). The 43 full layers' densities were 27% off, which misses. On metals the outcome was right for 42 of 43 molecules that react on heating, and 18 of 27 that leave whole, which misses. Another 5 of its slowest cases hadn't ended. No rate was checked for a precursor of Mo, Ru or Hf, on a native oxide, or for any precursor on a layer. These are calculated steps on ideal slabs, and no forecast of whether or where a film grows, even where the methods agree. A rule that we built on such steps called 22 of 50 published cases of selective deposition rightly (44%), where always saying “no selectivity” gets 25."], "members": [{"member": "H₂O [water]", "note": "C₄H₁₀O₃P* + H₂O → BuPO₃H₂ + OH*. Bonds other than its own changed too, and the energies include that. In r²SCAN+rVV10 its products lie 1.38 eV above that top, which can matter more to its rate. Its cell is the wider one. The layer is crowded, in that its weakest molecule gains 0.5 eV less than a lone one in r²SCAN+rVV10. Any one molecule's loss can relieve that, so a fast loss may only thin the layer. At the end of the path of C₄H₁₀O₃P* + H₂O → BuPO₃H₂ + OH*, what should leave has given a proton back to the co-reactant. So that state isn't the equation's products, and no energy is given for those on the surface. ", "r²SCAN+rVV10": 1.19, "rev-vdW-DF2": 1.17, "optB88-vdW": 1.17}]}, {"quantity": "the fastest reaction's effective free-energy barrier G at 250 °C and 10 Pa, in eV, such that its rate for a site is (kT/h) exp(−G/kT)", "methods_and_checks": ["Each member is the first loss from one small, full layer, of a molecule from its better-held half (or of the nearest pairs, for a disulfide). A molecule's going back as it came is left out of the losses by heat. Which sorts were searched depends on what lies near those molecules, such as a proton of the face's, so a difference between members may be their packings' doing. A lower path, or another reaction altogether, may exist. Plane-wave PAW DFT on slabs in the DFT code. Learned potentials proposed the structures, r²SCAN+rVV10 converged them, and any other method is a single point on those. Energies have no zero-point terms. The fastest of the searched reactions is taken for each member, by transition-state theory at 250 °C and 10 Pa, so its sort can change along the series. No rate can exceed the gas's collisions with a site. A star marks what is bound to the surface, and an amorphous face is one small patch, whose sites may not be typical. A product can fall back until its by-product leaves, or until a further step uses it up, which is assumed to take a second. An H atom that splits off an arriving molecule on a metal is assumed not to return. This method's transition states missed our check against measurements: r²SCAN+rVV10 put 18 of 19, mostly of small molecules on silicon and metals, lower against the gas than experiments do, and was off by 0.38 eV on average (76% of their mean size, or 3.7 decades in a rate at 250 °C), and rev-vdW-DF2 by 0.30 eV (59%). A second check judged r²SCAN+rVV10's mean errors by pass marks that we fixed beforehand. Its measurements are mostly of small molecules, and its desorptions mostly of weakly bound ones, near 200 K. The 55 free-energy barriers to desorption from metals were 22% off, mostly too high, which passes, but is no better than guessing one value for all (rev-vdW-DF2 was 30% off, mostly too low, and misses). Without Au and Ag r²SCAN+rVV10's error is 32%, which would miss. The 31 on bare oxides and graphite were 18% off, which passes (rev-vdW-DF2 was 29% off, and misses). The 20 prefactors of desorption were 1.5 decades off, mostly too high, which only just passes, but is no better than guessing one value for all. The 16 free-energy barriers to a first reaction on metals were 26% off, mostly too low, which misses (rev-vdW-DF2 was 26% off, mostly too low, and misses). The 14 free-energy barriers to a layer's decomposition on metals were 51% off, mostly too high, which misses, and is no better than guessing one value for all (rev-vdW-DF2 was 50% off, and misses). The worst was four times too high, in a perfect layer that left its fragments no free site, and 3 more layers gave no value. The 10 chances that a precursor reacts at a collision were 4.2 decades off, too high in 8, which misses, and is no better than guessing one value for all (rev-vdW-DF2 was 4.0 decades off, too high in 8, and misses). About half of those references are our estimates from the dose that saturates a face, whereas the calculation is for its best site. The 12 chances that H₂ or CH₄ reacts at a collision with a metal were 1.6 decades off, too high in 12, which passes (rev-vdW-DF2 was 1.0 decades off, too high in 10, and passes). The 43 full layers' densities were 27% off, which misses. On metals the outcome was right for 42 of 43 molecules that react on heating, and 18 of 27 that leave whole, which misses. Another 5 of its slowest cases hadn't ended. No rate was checked for a precursor of Mo, Ru or Hf, on a native oxide, or for any precursor on a layer. These are calculated steps on ideal slabs, and no forecast of whether or where a film grows, even where the methods agree. A rule that we built on such steps called 22 of 50 published cases of selective deposition rightly (44%), where always saying “no selectivity” gets 25."], "members": [{"member": "H₂O [water]", "note": "C₄H₁₀O₃P* + H₂O → BuPO₃H₂ + OH*. Bonds other than its own changed too, and the energies include that. In r²SCAN+rVV10 its products lie 1.38 eV above that top, which can matter more to its rate. In r²SCAN+rVV10 that rate is 10^-9.5 s⁻¹. Its cell is the wider one. The layer is crowded, in that its weakest molecule gains 0.5 eV less than a lone one in r²SCAN+rVV10. Any one molecule's loss can relieve that, so a fast loss may only thin the layer. At the end of the path of C₄H₁₀O₃P* + H₂O → BuPO₃H₂ + OH*, what should leave has given a proton back to the co-reactant. So that state isn't the equation's products, and no energy is given for those on the surface. ", "r²SCAN+rVV10": 2.34, "rev-vdW-DF2": 2.07, "optB88-vdW": 2.22}]}]}